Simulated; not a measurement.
{"formula": "LaY3P4", "space_group": "Cmmm", "property": "optical response and colour of a metal", "method": {"name": "r²SCAN", "program": "dft", "known_error": "In our tests on 21 metals, its reflectance near 633 nm missed the measured one by 4 percentage points in the median, but by 19 to 28 in copper, TiN and AuAl₂, and in an earlier test by 38 in VN."}, "notes": ["The spectrum is that of independent particles, without local fields or spin–orbit coupling. The free electrons' damping isn't calculated, but taken as 0.1 eV. The transitions between bands are smeared by 0.1 eV, and their lifetimes, which would smooth peaks and dips, are left out.", "A reflectance is a flat surface's at normal incidence, and the colour is that of its mirror reflection in daylight. They and ε are means over polarisations. The film is free-standing and has that mean ε, and the sunlight is AM1.5G. The sphere is far smaller than the wavelength, and a value for a range is a mean over photon energy.", "r²SCAN misplaces the f levels of La, so the transitions from or to them are unreliable."], "caution": "Some of these results are doubtful; see the notes after them.", "values": {"unscreened_plasma_energy_of_free_electrons_eV": null, "polarisation_of_plasmon_and_onset": "none, as they are those of the mean ε", "lowest_plasmon_eV": null, "interband_onset_eV": null, "reflectance_percent": {"450 nm": 34, "550 nm": 33, "633 nm": 35, "650 nm": 36}, "permittivity_at_633_nm": {"ε1": 8.1, "ε2": 9.5}, "interband_ε2": {"0.5 eV": 0.68, "0.75 eV": 6.0, "1 eV": 9.6, "1.25 eV": 9.5, "1.5 eV": 9.6, "2 eV": 9.3, "3 eV": 8.9, "5 eV": 8.9}, "colour_CIELAB": {"L*": 65, "a*": 2, "b*": 0, "C*": 2}, "sunlight_absorbed_by_an_opaque_piece_percent": 64, "daylight_through_a_10_nm_film_percent": 44, "width_of_hyperbolic_range_eV": 0.0, "absorption_of_a_small_sphere_in_water_um2_per_um3": {"400 to 700 nm": 11, "700 to 1350 nm": 4.3}, "mean_interband_ε2_from_800_to_2500_nm": 7.6}, "structure": {"cell": {"a": 8.181, "b": 11.565, "c": 4.09}, "sites": [["La", "2a", 0, 0, 0], ["Y", "2b", 0.5, 0, 0], ["Y", "4f", 0.25, 0.25, 0.5], ["P", "4h", 0.2594, 0, 0.5], ["P", "4i", 0, 0.2545, 0]], "relaxed_in": "r²SCAN", "starting_structure": "a calculated one from the Alexandria database"}, "ground_state": {"method": "r²SCAN", "program": "dft", "energy_above_hull_meV_per_atom": 21, "magnetic_order": "none"}, "notes_on_the_results": {"notes": ["In this method it is a semimetal, whose few free carriers depend on how the Fermi level is smeared. Their plasma energy comes out about 1.2 eV (1.2 along a, 1.3 along b and 1.2 along c), which is too rough to count as a value, and the plasmon gets none either.", "Up to 8 eV, the mean ε₂ of the transitions between bands has local peaks of 10 at 1.7 eV and 9.8 at 4.3 eV. It is already over 1 at 0.3 eV, the lowest energy that is looked at, so no onset is given. But it falls under 1 higher up. Counting only energies below 5 eV, it stays there longest from 0.31 eV, and that stretch ends at 0.54 eV.", "The absorption of a small sphere of it in water has no strong, clear peak between 0.5 and 5 eV, but rises to 42 μm² per μm³ by 5 eV. The sphere's plasmon needs ε₁ near −3.5 and a small ε₂.", "From 6.28 eV to 6.44 eV, ε₁ is negative for one polarisation and positive for another. But to count as hyperbolic it has to be larger in size than ε₂ in both, and no such range is 0.05 eV wide. Within that stretch it comes nearest at 6.33 eV, where ε is 0.30 + 7.8i along a, −0.38 + 8.6i along b and 0.37 + 7.9i along c."]}, "run_times": {"this_property": ["r²SCAN single point with independent-particle optics (8 atoms, 324 k-points, 115 bands, k·p interpolation between the k-points): 62 s on 4 vCPUs (AMD EPYC)."]}}